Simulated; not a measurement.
{"formula": "FeAsO4", "space_group": "P2_1/c", "property": "band gap and magnetic moments under pressure", "method": {"name": "r²SCAN+U (U = 2.5 eV on Fe), from cells of slightly less and more volume with the shape and atoms relaxed, at 0 K", "program": "dft", "known_error": "In our tests of r²SCAN on nine mostly stiff crystals without moments, the gap's dE/d ln V was on average 1.0 eV from the measured one and its dE/dP 7 meV per GPa, though a soft crystal's error per GPa can be many times that, and those tests say nothing of a magnet's slopes."}, "notes": ["The remaining notes are on the crystal's structure and ground state.", "In our tests on oxides, the gap in r²SCAN with a U missed measured ones by 0.5 eV on average, and was about as often too wide as too narrow.", "r²SCAN+U can choose the wrong magnetic order, or give one to a crystal that really has none."], "caution": "Some of these results are doubtful; see the notes after them.", "structure": {"cell": {"a": 5.04, "b": 8.133, "c": 7.991, "beta": 113.24}, "sites": [["Fe", "4e", 0.0895, 0.0398, 0.3252], ["As", "4e", 0.3491, 0.7022, 0.5744], ["O", "4e", 0.1339, 0.6256, 0.0242], ["O", "4e", 0.2353, 0.5781, 0.3923], ["O", "4e", 0.308, 0.2365, 0.3673], ["O", "4e", 0.3268, 0.6038, 0.7524]], "relaxed_in": "r²SCAN+U (U = 2.5 eV on Fe)", "starting_structure": "a measured one from the Crystallography Open Database"}, "values": {"gap_slope_with_pressure_meV_per_GPa": -3.1, "gap_slope_with_log_volume_eV": 0.25, "least_direct_gap_slope_with_log_volume_eV": 0.33, "log_moment_slope_with_log_volume": 0.02, "hydrostatic_bulk_modulus_GPa": 77.9}, "ground_state": {"method": "r²SCAN+U", "program": "dft", "energy_above_hull_meV_per_atom": 0, "band_gap_eV": 2.97, "magnetic_order": "antiferromagnetic"}, "notes_on_the_results": {"notes": ["With 2% less and more volume (steps of 0.02 in ln V), and the shape and atoms relaxed, in the same magnetic order, the pressure changes by +1.60 and −1.52 GPa, which is a bulk modulus of 77.9 GPa. Each 1% of volume changes a by 0.29%, b by 0.31% and c by 0.23%, and the angles too.", "The r²SCAN+U gap changes by −8 meV when squeezed and by +1 meV when stretched, so dE/d ln V is 0.25 eV and dE/dP is −3.1 meV per GPa. The two sides differ, so that slope is rough.", "The least direct gap changes by −10 meV when squeezed and by +3 meV when stretched, so its dE/d ln V is 0.33 eV and its dE/dP is −4.2 meV per GPa. The two sides differ, so that slope is rough.", "The integral of the spin density's size, which is 0.80 μB per atom, changes by −0.05% when squeezed and by +0.04% when stretched, so d ln m/d ln V is 0.02.", "A slope of under 1 eV in the volume is within the method's error, so even its sign is unsure.", "The remaining notes are on the crystal's structure and ground state.", "A non-collinear magnetic order, of which none was calculated, is likely to be lower."]}, "run_times": {"this_property": ["r²SCAN+U relaxation in a fixed cell, 7 runs (24 atoms, 144 k-points, spin-polarised): from 58 s (3 steps) to 2.6 min (5 steps) on 16 vCPUs, summing to 13 min.", "r²SCAN+U single point with band energies, 3 runs (24 atoms, 144 k-points, spin-polarised): from 47 s (bands at 62 k-points) to 65 s (bands at 58 k-points) on 16 vCPUs, summing to 2.9 min.", "Together these used 4.1 vCPU-hours."]}}